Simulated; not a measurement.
{"formula": "CoCr2O4", "space_group": "Fd-3m", "property": "the formation energy and the cohesive energy", "method": {"name": "the RPA on formation and cohesion, starting from the crystal as relaxed in r²SCAN+U (U = 2.3 eV on Co and 1 eV on Cr)", "program": "VASP 6.6.1", "as_run": ["VASP calculated the energy by the RPA, with exact exchange, on r²SCAN's orbitals, for the structure that r²SCAN+U relaxed, and moved no atom."], "by_quantity": ["formation energy: RPA; from ferromagnetic hcp Co, antiferromagnetic bcc Cr and O₂ molecules", "cohesive energy: RPA"], "in_general": "Exact exchange plus correlation in the random-phase approximation (RPA), on r²SCAN's orbitals, for the relaxed crystal, its elements and most free atoms, without vibrations. It takes metals and magnets. In our tests it missed 41 measured formation enthalpies by 0.05 eV per atom on average, and r²SCAN by 0.07. Twelve light insulators' cohesive energies were 0.1 to 0.4 eV per atom below the measurements in Goldzak et al. (2022). VASP gives the exchange and correlation energies. In a second check, our DFT code repeats them for the crystal and most elements, but no free atom. Our own scripts combine and extrapolate runs with several cutoffs, k-meshes, boxes and frozen cores.", "caveats": ["In our tests on six magnetic compounds with O, S or F and no f element, VASP's RPA missed the measured formation enthalpies by 0.05 eV per atom on average (r²SCAN by 0.08), and bound NiO 0.12 too weakly.", "The error is judged from the changes with the k-mesh and from tests against a second program. The cohesive energy's error also has an allowance for the free atoms, which is largest, and partly a guess, for an open d shell. Both errors leave out the RPA's own error.", "The RPA's orbitals, r²SCAN's and not PBEsol's, were chosen here partly because they matched measured energies and volumes slightly better, in tests that may have included this crystal."]}, "notes": ["VASP calculated the energy by the RPA, with exact exchange, on r²SCAN's orbitals, for the structure that r²SCAN+U relaxed, and moved no atom.", "In our tests on six magnetic compounds with O, S or F and no f element, VASP's RPA missed the measured formation enthalpies by 0.05 eV per atom on average (r²SCAN by 0.08), and bound NiO 0.12 too weakly. Our DFT code's RPA bound NiO and MnO 0.03 and 0.09 more weakly than VASP's did, so a formation energy's error allows 0.03 eV for each μB.", "The error is judged from the changes with the k-mesh and from tests against a second program. The cohesive energy's error also has an allowance for the free atoms, which is largest, and partly a guess, for an open d shell. Both errors leave out the RPA's own error. The calculations went as far as 64 k-points for CoCr₂O₄, with reduced cutoffs on the finest mesh."], "values": {"formation_energy_by_the_RPA_in_eV_per_atom": "-2.03 (from ferromagnetic hcp Co, antiferromagnetic bcc Cr and O₂ molecules)", "cohesive_energy_by_the_RPA_in_eV_per_atom": 5.07}, "structure": {"origin_choice": 2, "cell": {"a": 8.351}, "sites": [["Co", "8a", 0.125, 0.125, 0.125], ["Cr", "16d", 0.5, 0.5, 0.5], ["O", "32e", 0.2619, 0.2619, 0.2619]], "relaxed_in": "r²SCAN+U (U = 2.3 eV on Co and 1 eV on Cr)", "starting_structure": "a measured one from the Crystallography Open Database"}, "notes_on_the_results": {"notes": ["Formation energy by the RPA: −2.03 ± 0.05 eV per atom, from ferromagnetic hcp Co (space group P6_3/mmc), antiferromagnetic bcc Cr (space group Im-3m) and O₂ molecules, whose energies were found beforehand. r²SCAN makes the moments of metallic Co too large, so the magnetic part of its energy is the RPA's on PBEsol's orbitals, which in VASP raises the metal's energy by 0.09 eV for each Co atom. r²SCAN makes the moments of metallic Cr too large, so the magnetic part of its energy is the RPA's on PBEsol's orbitals, which in VASP lowers the metal's energy by 0.10 eV for each Cr atom. Solid Co is as r²SCAN+rVV10 relaxed it, and Cr as PBE did.", "r²SCAN+U itself gives a formation energy of −2.130 eV per atom, from Co's fitted energy, Cr's fitted energy and O₂'s fitted energy.", "Cohesive energy by the RPA: 5.07 ± 0.11 eV per atom, from free atoms, without zero-point motion. For comparison, it gives 4.2 ± 0.6 for ferromagnetic hcp Co, 3.62 for antiferromagnetic bcc Cr and 2.46 for O₂ molecules, in eV per atom.", "On the same structure as the RPA, exact exchange alone gives 2.3 eV per atom.", "CoCr₂O₄ was run with spin, in the magnetic order that it was relaxed in, and r²SCAN's orbitals give it up to 2.7 μB on an atom."], "on_the_method": {"uncertainty_of_the_calculation": {"formation energy": "0.05 eV per atom", "cohesive energy": "0.11 eV per atom"}}}, "run_times": {"this_calculation": ["Choice of k-meshes: 3 s on 4 vCPUs (AMD EPYC).", "VASP, r²SCAN ground state, 2 runs (14 atoms, spin-polarised): 67 s (2×2×2 k-mesh) and 3.6 min (6×6×6 k-mesh) on 16 vCPUs (AMD EPYC).", "VASP, RPA@r²SCAN total energy with its ground state (14 atoms, 2×2×2 k-mesh, 540 eV cutoff, all bands, 360 eV response cutoff, spin-polarised): 2.0 h on 32 vCPUs (Intel Xeon).", "VASP, RPA@r²SCAN total energy at reduced cutoffs with its ground state (14 atoms, 2×2×2 k-mesh, 400 eV cutoff, bands to 220 eV, 150 eV response cutoff, spin-polarised): 9.4 min on 16 vCPUs (AMD EPYC).", "VASP, RPA@r²SCAN total energy at reduced cutoffs with its ground state, 2 runs (14 atoms, 400 eV cutoff, bands to 220 eV, 150 eV response cutoff, spin-polarised): 20 min (3×3×3 k-mesh) and 58 min (4×4×4 k-mesh) on 32 vCPUs.", "Together these used 110 vCPU-hours."]}}